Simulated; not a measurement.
{"molecule": "SiCl3(OSiMe3)", "what": "The cross section and rate for the ionisation of trichloro(trimethylsiloxy)silane by electrons, with its polarisability, in the gas", "formula": "C3H9Cl3OSi2", "ligands": {"OSiMe3": "trimethylsiloxo"}, "about": "Each species is calculated as one molecule in vacuum, in its lowest form found. Molecules are chosen to fill series, and some have never been made.", "series": ["The ions of MCl3(OSiMe3), in the gas", "The ions of Si(OSiMe3)X3, in the gas", "The ions of SiCl3X, in the gas"], "method": {"structure": "The lowest form found of the neutral, a singlet, from starts that the learned potential OrbMol-v2 proposed. It was relaxed in ωB97X-D3(BJ), in PySCF.", "cross_section": "The binary-encounter-Bethe (BEB) model of Kim and Rudd (Phys. Rev. A 50, 3954), a formula with no fitted constant, on the binding and kinetic energies of Hartree–Fock orbitals from PySCF 2.15.1. Those are in def2-TZVP. The level with the largest share (96%) of the orbital that ωB97X-D3(BJ)'s ion lacks is moved to ωB97M-V's vertical ionisation energy, as is any that lies above that, and the others keep Hartree–Fock's energies, which are often too deep. The rates depend strongly on those levels, so they're rougher than the peak. It's the total over all the ions that a collision gives, but leaves out excitation followed by autoionisation. Orbitals of like energies are listed together. Atoms beyond Ne have that basis uncontracted, and SBKJC core potentials, after Huo and Kim (Chem. Phys. Lett. 319, 576). Ionisation from those cores is left out.", "on_G₀W₀'s_levels": "The same sum, on ωB97X-D3(BJ)'s orbitals in that basis, with their binding energies from PySCF's G₀W₀ (density-fitted, by analytic continuation), and with no level moved. Each estimates a band of the photoelectron spectrum, without spin–orbit coupling, though beyond about 20 eV a real band often breaks up into satellites. Levels that DFT puts deeper than 40 eV only keep DFT's energies, and are marked so. A level's make-up is Löwdin's, in the free atoms' orbitals.", "dipole_and_polarisability": "ωB97M-V without its VV10 term, in PySCF, with all electrons in x2c-TZVPPall and diffuse functions. The polarisability is the electronic part alone, from the dipole in small static fields."}, "checks_against_measurements": ["On 13 measured peak cross sections of main-group molecules (etchants, CO2 and halides of Si, Ga, Ge and Sn), BEB on Hartree–Fock's levels is off by a mean of 1.54 Å² (20.6%), and it misses the limits that were set beforehand (20% in values, 50% in their differences, and 85% of those with the right sign). Its mean signed error is -9.8%, and its largest is 3.71 Å². Its differences between related molecules are 38% off, and 10 of the 11 that are clearly not zero have the right sign. On those 13, BEB on G₀W₀'s levels is off by 22.7%, and misses the limits too. On 7 more (alcohols, oxides of nitrogen and C2H2), which are too few to judge, the two are off by 12.5% and 20.6%, or 16.1% and 19.5% with a rough value for SiMe4.", "The rates, and the cross sections away from the peak, aren't checked.", "On 240 measured photoelectron bands up to 20 eV, of 50 small closed-shell molecules with no metal (matched in order), G₀W₀ is off by a mean of 0.24 eV (1.6%) and at most 1.0 eV, which passes the limit of 3% that was set beforehand. On 58 measured first bands of closed shells, many with heavy atoms, G₀W₀ is off by a mean of 0.15 eV (1.3%) and at most 0.5 eV, which passes the limit of 3% that was set beforehand. Radicals' aren't checked.", "On 16 measured polarisabilities (of hydrides, halides, three metallocenes and OsO4), ωB97M-V is off by a mean of 0.31 Å³ (3.6%), which passes the limit of 6% that was set beforehand, as do its trends. It had no case like this one, so this counts as unchecked."], "vertical_ionisation_energy_eV": {"ωB97M-V": 10.63, "PBE0-D3(BJ)": 10.22, "r²SCAN-D4": 9.86, "B2GP-PLYP-D3(BJ)": 10.64, "CCSD(T)": 10.81}, "Hartree–Fock_orbitals_[binding_eV,kinetic_eV,electrons]": [[11.9, 32.5, 4, "moved to the ionisation energy"], [12.5, 25.0, 2], [12.8, 25.2, 4], [13.6, 25.0, 6], [14.5, 35.4, 4], [14.8, 27.0, 4], [15.2, 26.0, 4], [15.5, 23.6, 4], [16.2, 24.1, 2], [16.8, 36.0, 4], [18.0, 26.4, 2], [21.0, 38.7, 2], [25.4, 33.0, 4], [26.6, 29.1, 2], [30.0, 14.9, 4], [31.1, 13.9, 2], [37.1, 69.6, 2], [305.0, 435.9, 6], [559.8, 794.3, 2]], "BEB_cross_section_Å²": {"12 eV": 0.314, "15 eV": 1.95, "20 eV": 7.46, "30 eV": 15.5, "50 eV": 22.2, "70 eV": 23.7, "100 eV": 23.1, "200 eV": 18.2, "500 eV": 10.6, "1000 eV": 6.38}, "its_peak": {"eV": 74, "Å²": 23.7}, "BEB_rate_coefficient_for_Maxwellian_electrons_m³_per_s": {"kT = 2 eV": {"value": 3.1e-16, "with_the_methods'_highest_and_lowest_ionisation_energies": [2.9e-16, 4e-16]}, "kT = 3 eV": {"value": 3.2e-15, "with_the_methods'_highest_and_lowest_ionisation_energies": [3.1e-15, 3.7e-15]}, "kT = 5 eV": {"value": 2.5e-14, "with_the_methods'_highest_and_lowest_ionisation_energies": [2.5e-14, 2.7e-14]}, "kT = 10 eV": {"value": 1.5e-13, "with_the_methods'_highest_and_lowest_ionisation_energies": [1.5e-13, 1.6e-13]}}, "on_G₀W₀'s_levels": {"G₀W₀_levels_[binding_eV,kinetic_eV,electrons,make-up]": [[11.1, 35.4, 4, "57% C 2p"], [11.8, 25.3, 2, "100% Cl 3p"], [12.0, 26.2, 4, "86% Cl 3p"], [12.8, 26.8, 6, "83% Cl 3p"], [13.3, 37.2, 4, "34% O 2p, 32% Cl 3p"], [14.0, 27.7, 4, "55% C 2p, 34% H 1s"], [14.3, 26.7, 4, "46% C 2p, 26% H 1s"], [14.7, 23.7, 4, "46% C 2p, 26% H 1s"], [15.1, 24.9, 2, "51% C 2p"], [15.3, 30.8, 4, "35% Cl 3p, 30% O 2p"], [16.7, 26.1, 2, "43% Cl 3p"], [18.9, 36.1, 2, "48% O 2p"], [22.4, 33.8, 4, "52% C 2s, 37% H 1s"], [23.3, 29.4, 2, "48% C 2s, 31% H 1s"], [25.4, 15.0, 4, "85% Cl 3s"], [26.3, 14.8, 2, "74% Cl 3s"], [31.2, 68.8, 2, "72% O 2s"], [279.1, 435.5, 6, "99% C 1s", "DFT's"], [523.3, 793.8, 2, "100% O 1s", "DFT's"]], "BEB_cross_section_Å²": {"12 eV": 0.2, "15 eV": 2.66, "20 eV": 9.05, "30 eV": 17.9, "50 eV": 25.1, "70 eV": 26.4, "100 eV": 25.5, "200 eV": 19.9, "500 eV": 11.5, "1000 eV": 6.91}, "its_peak": {"eV": 72, "Å²": 26.4}, "BEB_rate_coefficient_for_Maxwellian_electrons_m³_per_s": {"kT = 2 eV": 3.7e-16, "kT = 3 eV": 3.9e-15, "kT = 5 eV": 3e-14, "kT = 10 eV": 1.7e-13}, "agreement": "Its first level, at 11.03 eV, is 4% above ωB97M-V's vertical ionisation energy without its spin–orbit shift. Its peak is 11% above that on Hartree–Fock's levels, and its rate at kT = 3 eV is 22% above theirs."}, "in_ωB97M-V": {"dipole_moment_D": 2.42, "mean_polarisability_Å³": 18.7}, "atoms_in_ωB97X-D3(BJ)_Å": "Si 0.000 0.000 0.000; Cl 1.488 -1.339 -0.364; Cl 0.361 0.852 1.806; Cl 0.058 1.440 -1.418; C -1.842 -3.459 -0.694; Si -2.125 -2.123 0.568; C -3.932 -1.746 0.779; C -1.315 -2.545 2.191; O -1.421 -0.718 -0.018; H -2.305 -4.406 -0.371; H -0.766 -3.639 -0.841; H -2.278 -3.182 -1.667; H -4.476 -2.630 1.149; H -4.082 -0.927 1.501; H -4.385 -1.444 -0.178; H -0.234 -2.716 2.064; H -1.754 -3.463 2.613; H -1.448 -1.735 2.925", "run_times": ["ωB97X-D3(BJ) relaxations of a neutral species, with its vibrations, and its single points in four functionals and with spin–orbit coupling, and its ions at that structure, its Hartree–Fock orbitals and its dipole in small fields, in PySCF (18 atoms): 1,135 s on 8 vCPUs (AMD EPYC).", "ωB97X-D3(BJ) single points of a neutral and its cation, with the neutral's Hartree–Fock orbitals and G0W0 levels, in PySCF (18 atoms): 254 s on 8 vCPUs (AMD EPYC)."]}